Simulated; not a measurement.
{"formula": "MnPdSb4", "space_group": "P2/m", "property": "surface energy and work function", "of": {"face": "(0 0 1)", "terminations": ["Sb, with Mn at 0.90 Å beneath it as cut", "Sb, with Pd at 0.88 Å beneath it as cut"]}, "method": {"name": "r²SCAN on a slab", "program": "dft", "known_error": "In our r²SCAN tests on four faces of Fe and Ni, work functions were 0.25 to 1.0 eV too low, and Fe's mean surface energy matched measurement; other magnets' are untested."}, "notes": ["The slab was started in the crystal's magnetic order, and no other was tried at the face.", "The surface stress is rough: in our test on one face of a metal, it went from 0.8 to 1.9 N/m with the mesh and the thickness.", "The moments are sizes, for each element's outermost atoms, however deep those lie. Each is within a sphere whose radius is about 0.4 of its atom's shortest bond, so a change in that bond at the face changes the value by that alone.", "The cut breaks 4.6 Mn–Sb (2.69 Å) and 4.6 Pd–Sb (2.68 Å) bonds per nm², for the two new faces together.", "The slab's two sides differ, so its energy and stress are their means, and any pair of numbers is in the order of the terminations.", "The slab is bare and stoichiometric. A learned potential (PET-OMat) chose its cut and starting positions, from which r²SCAN relaxed it, with its middle held. A reconstruction may have been missed, and no other thickness was tried.", "The values leave out spin–orbit coupling.", "The remaining notes are on the crystal's structure and ground state.", "r²SCAN can give a metal moments that are too large, or that the real one lacks, and can choose the wrong order."], "caution": "The crystal's structure or ground state is in some doubt; see the notes after the results.", "structure": {"cell": {"a": 5.494, "b": 3.948, "c": 6.66, "beta": 89.76}, "sites": [["Mn", "1a", 0, 0, 0], ["Pd", "1h", 0.5, 0.5, 0.5], ["Sb", "2m", 0.2042, 0, 0.6322], ["Sb", "2n", 0.2956, 0.5, 0.1356]], "relaxed_in": "r²SCAN", "starting_structure": "a calculated one, made by putting other elements into a structure from the Materials Project or the Crystallography Open Database and relaxing it with the learned potential PET-OMat", "slab": {"atoms": 24, "thickness_A": 13.3, "surface_cell": {"a": 3.95, "b": 10.99, "gamma": 90.0}}}, "values": {"mean_surface_energy_J_per_m2": 0.74, "work_function_eV": [4.83, 4.64], "mean_tensile_surface_stress_averaged_over_directions_N_per_m": 0.6, "outer_atoms_move_out_from_slab_middle_A": [{"Sb": 0.2}, {"Sb": -0.01}], "moment_within_spheres_of_topmost_atoms_μB": [{"Mn": 3.92}, {"Mn": 3.47}], "their_moment_within_spheres_in_the_crystal_μB": [{"Mn": 3.46}, {"Mn": 3.46}]}, "ground_state": {"method": "r²SCAN", "program": "dft", "energy_above_hull_meV_per_atom": 29, "magnetic_order": "antiferromagnetic"}, "notes_on_the_results": {"notes": ["The remaining notes are on the crystal's structure and ground state.", "The crystal's relaxation moved far from the starting structure."]}, "run_times": {"this_property": ["The learned potential PET-OMat, first guess at the structure, which DFT may not use (12 atoms): 12 s on 4 vCPUs (AMD EPYC).", "The learned potential PET-OMat, screening and relaxations of candidate slabs, 3 runs (at most 96 atoms): from 57 s (1 face) to 5.9 min (13 faces) on 16 vCPUs (AMD EPYC), summing to 7.9 min.", "r²SCAN relaxation in a fixed cell, 3 runs (spin-polarised, cell with vacuum): from 1.8 min (24 atoms, 50 k-points, 7 steps) to 5.4 min (48 atoms, 16 k-points, 8 steps) on 16 vCPUs (AMD EPYC), summing to 9.1 min.", "r²SCAN single point, 6 runs (spin-polarised): from 38 s (12 atoms, 784 k-points) to 2.0 min (48 atoms, 36 k-points, cell with vacuum) on 16 vCPUs, summing to 6.8 min.", "Together these used 6.4 vCPU-hours.", "These runs were for 3 cuts of its faces together."]}}